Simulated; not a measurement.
{"formula": "C10H13AgO2S2", "space_group": "P-1", "property": "spin–orbit splittings at the band edges", "method": {"name": "r²SCAN with spin–orbit coupling", "program": "dft", "known_error": "In our tests on 11 semiconductors with no atom heavier than tellurium, r²SCAN's split-off energies were typically 5% under the measured ones (in Carrier and Wei, arXiv:cond-mat/0403409), while its gaps are usually too narrow, and its spin splittings have had only one test against measurement (Sakano et al., arXiv:1205.3005)."}, "notes": ["The bands, and so the gap, were made self-consistent with spin–orbit coupling, with no atom moved.", "The crystal has an inversion, which with time reversal keeps every level twofold, so no band's spins are split.", "Coordinates of k are in the reciprocal axes of the conventional cell.", "The remaining notes are on the crystal's structure and ground state.", "r²SCAN+rVV10 puts Cu's and Ag's filled d levels too high, so such a compound's gap is typically 0.6 to 1.1 eV too narrow, and can close."], "structure": {"cell": {"a": 6.802, "b": 7.504, "c": 12.241, "alpha": 77.03, "beta": 86.63, "gamma": 74.23}, "sites": [["Ag", "2i", 0.085, 0.1521, 0.4577], ["H", "2i", 0.0948, 0.2737, 1.0113], ["H", "2i", 0.1577, 0.2046, 0.8211], ["H", "2i", 0.1513, 0.3852, 0.1768], ["H", "2i", 0.1909, 0.3939, 0.6376], ["H", "2i", 0.2418, 0.7169, 0.8988], ["H", "2i", 0.3031, 0.5149, 0.5191], ["H", "2i", 0.338, 0.1622, 0.2133], ["H", "2i", 0.4091, 0.9262, 0.6281], ["H", "2i", 0.4135, 0.3788, 0.1584], ["H", "2i", 0.451, 0.8454, 0.1894], ["H", "2i", 0.4333, 0.8075, 0.5146], ["H", "2i", 0.4559, 0.3821, 0.6401], ["H", "2i", 0.5162, 0.7781, -0.0009], ["C", "2i", 0.0257, 0.751, 0.0327], ["C", "2i", 0.0102, 0.2104, 0.861], ["C", "2i", 0.1055, 0.8639, 0.3113], ["C", "2i", 0.1431, 0.8235, 0.196], ["C", "2i", 0.2151, 0.746, 0.9821], ["C", "2i", 0.3056, 0.4718, 0.6104], ["C", "2i", 0.3046, 0.3139, 0.2099], ["C", "2i", 0.3326, 0.8191, 0.1446], ["C", "2i", 0.3686, 0.7804, 0.0383], ["C", "2i", 0.4401, 0.7884, 0.6056], ["O", "2i", 0.0665, 0.1432, 0.6448], ["O", "2i", 0.2448, 0.9038, 0.3567], ["S", "2i", 0.2391, 0.6816, 0.6678], ["S", "2i", 0.3062, 0.3529, 0.3496]], "relaxed_in": "r²SCAN+rVV10", "starting_structure": "a measured one from the Crystallography Open Database"}, "values": {"r²SCAN_gap_without_the_coupling_eV": 2.8, "r²SCAN_gap_with_the_coupling_eV": 2.79, "valence_top_at": "near k = (0, 0.04, −0.46)", "conduction_bottom_at": "near k = (0.04, 0.21, 0.4)", "valence_spin_splitting_meV": 0, "valence_spin_splitting_coefficient_α_eV_Å": 0, "conduction_spin_splitting_meV": 0, "conduction_spin_splitting_coefficient_α_eV_Å": 0}, "ground_state": {"method": "r²SCAN+rVV10", "program": "dft", "energy_above_hull_meV_per_atom": 154, "magnetic_order": "none"}, "notes_on_the_results": {"notes": ["Without the coupling, neither edge is a threefold level that lies clear of the other bands, so no split-off energy is given."]}, "run_times": {"this_property": ["r²SCAN single point, 2 runs (56 atoms): 10 s (18 k-points) and 32 s (90 k-points) on 16 vCPUs (AMD EPYC).", "r²SCAN single point with band energies, 3 runs (56 atoms, 18 k-points): from 15 s (bands at 30 k-points) to 27 s (bands at 90 k-points) on 16 vCPUs (AMD EPYC), summing to 65 s.", "r²SCAN+SOC single point with band energies (56 atoms, 18 k-points, with a search for the band edges over many further k-points): 37 s on 16 vCPUs (AMD EPYC).", "Together these used 38 vCPU-minutes."]}}